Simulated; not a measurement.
{"formula": "CoFeS2", "space_group": "Aem2", "property": "magnetic ground state among collinear orders", "method": {"name": "r²SCAN+rVV10", "program": "dft", "known_error": "On insulators without a U in our tests, it told rightly whether a magnet has a net moment or is an antiferromagnet in 124 of 135, missed measured ordered moments by 0.4 μB on average, and gave an order to 9 of 22 that really have none. Its competing phases and elements may have used one too. Put on one zero, their energies agreed within 0.13 meV per atom in nine of ten, but about one magnetic run in fifty ended in another state."}, "notes": ["The moments are spins alone, and a site's is that within a sphere whose radius is about 0.4 of its atom's shortest bond.", "A label such as S2 counts that element's sites, in the structure's order.", "r²SCAN's large moments can open a gap in a chalcogenide or pnictide of Fe, Co or Ni that is really a metal, as FeSe is, though a real gap may also be over twice as wide."], "caution": "Some of these results are doubtful; see the notes after them.", "values": {"magnetic_order": "antiferromagnetic", "kind_of_order_is_decided_in_this_method": true, "net_moment_μB_per_formula_unit": 0.0, "site_moments_μB": {"Co": [1.75, -1.75], "Fe": [3.08, -3.08], "S2": [0.06, -0.06]}, "list_of_orders": [{"order": "the ground state's order (spins opposed in half of the Co–Fe pairs at 2.65 Å, half of the Co–Co pairs at 3.75 Å and none at 5.04 Å)", "energy_meV_per_magnetic_atom": -339}, {"order": "spins opposed in half of the Co–Fe pairs at 2.65 Å, all of the Co–Co pairs at 3.75 Å and all at 5.04 Å", "energy_meV_per_magnetic_atom": -324}, {"order": "spins opposed in half of the Co–Fe pairs at 2.65 Å, all of the Co–Co pairs at 3.75 Å and none at 5.04 Å", "energy_meV_per_magnetic_atom": -317}, {"order": "spins opposed in all of the Co–Fe pairs at 2.65 Å, none of the Co–Co pairs at 3.75 Å and all at 5.04 Å", "energy_meV_per_magnetic_atom": -209}, {"order": "Co opposed to Fe (spins opposed in all of the Co–Fe pairs at 2.65 Å, none of the Co–Co pairs at 3.75 Å and none at 5.04 Å)", "energy_meV_per_magnetic_atom": -208}, {"order": "parallel spins", "energy_meV_per_magnetic_atom": 0}]}, "structure": {"cell": {"a": 3.65, "b": 7.683, "c": 10.077}, "sites": [["Co", "4a", 0, 0, 0], ["Fe", "4c", 0.4898, 0.25, 0.0198], ["S", "4b", 0.5, 0, 0.1389], ["S", "4c", 0.017, 0.25, 0.3834]], "relaxed_in": "r²SCAN+rVV10", "starting_structure": "a calculated one from the Alexandria database"}, "ground_state": {"method": "r²SCAN+rVV10", "program": "dft", "energy_above_hull_meV_per_atom": 65}, "notes_on_the_results": {"notes": ["By their coarse meshes of k-points, the list's energies can be several meV off.", "The crystal's relaxation began in space group P-4m2 with 4 atoms in the primitive cell, and didn't keep that symmetry.", "Spins are parallel out to 2.63 Å, and opposed in all of the Co–Fe pairs at 2.68 Å and in all of the Co–Co pairs at 3.65 Å.", "This is the lowest state found from 33 collinear starts. The list's distances and energies, per Co or Fe atom, are from rougher runs with fewer k-points, on one structure close to the final one. With the two compared states relaxed and with the full k-points, this state lies 305 meV per Co or Fe atom below parallel spins. The list leaves out further states, from −303 up. In the list, the states at −324, −317, −209, −208 and 0 are metals."]}}